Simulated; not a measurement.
{"formula": "CuAu2Te4", "space_group": "C2/m", "property": "electric field gradients and quadrupole couplings", "method": {"name": "r²SCAN", "program": "dft", "known_error": "These runs use's own PAW data, which differ from the ground state's."}, "notes": ["The gradients are for atoms at rest. Vzz is the tensor's principal value of largest size. A coupling is the size of eQVzz/h, for the isotope's tabulated quadrupole moment Q (Stone, IAEA, INDC(NDS)-0833, 2021). A site's number counts its element's sites in the structure's order.", "Spin–orbit coupling is left out, which can move the gradients at and beside Au and Te. In our tests it moved some heavy elements' by next to nothing, and Bi's in Bi₂Se₃ by over half."], "caution": "Some of these results are doubtful; see the notes after them.", "structure": {"cell": {"a": 13.038, "b": 4.268, "c": 7.445, "beta": 124.4}, "sites": [["Cu", "2a", 0, 0, 0], ["Au", "4i", 0.2533, 0, 0.2599], ["Te", "4i", 0.1099, 0, 0.4539], ["Te", "4i", 0.387, 0, 0.0571]], "relaxed_in": "r²SCAN", "starting_structure": "a calculated one from the Alexandria database"}, "values": {"sites": {"Cu": {"Vzz_1e21_V_per_m2": -0.88, "asymmetry": 0.16, "isotope": "63Cu", "quadrupole_coupling_size_MHz": 4.67, "highest_NQR_line_MHz": 2.34}, "Au": {"Vzz_1e21_V_per_m2": 2.07, "asymmetry": 0.5, "Vzz_axis": "towards a neighbouring Te", "isotope": "197Au", "quadrupole_coupling_size_MHz": 27.4, "highest_NQR_line_MHz": 14.2}, "Te1": {"Vzz_1e21_V_per_m2": -9.51, "asymmetry": 0.15}, "Te2": {"Vzz_1e21_V_per_m2": 7.84, "asymmetry": 0.87}}}, "ground_state": {"method": "r²SCAN", "program": "dft", "energy_above_hull_meV_per_atom": 114, "magnetic_order": "none"}, "notes_on_the_results": {"notes": ["At Au, a coarser mesh of k-points changes the gradient by 17%.", "By Löwdin's projections in the DFT code, Au's d orbitals hold 9.64 electrons, and dxy + dx²−y² − (dxz + dyz)/2 − dz² is −0.01, with z along the axis of Vzz. These counts move charge from anions to cations, so they compare only between sites with like neighbours, and to about 0.03 electron. A positive imbalance makes Vzz more positive, but uneven p orbitals, which aren't counted, often outweigh it.", "The gradient at Au is less sure than the known error says. Those of linear gold(I) were 11 to 38% too small, and those of square-planar gold(III) up to 1.9 mm/s off, most of all where the measured one is near zero.", "At Cu, Te1 and Te2, a coarser mesh of k-points may change the gradient by up to a quarter, or by 0.04 × 10²¹ V/m² where it is small.", "Where the asymmetry is near 1, Vzz's sign and axis say little."]}, "run_times": {"this_property": ["r²SCAN single point with electric field gradients (7 atoms, 2,304 k-points): 37 s on 16 vCPUs (Intel Xeon).", "r²SCAN single point with electric field gradients on a coarser k-mesh as a check (7 atoms, 1,080 k-points): 4.9 min on 4 vCPUs (Intel Xeon).", "r²SCAN single point (7 atoms, 540 k-points): 14 s on 16 vCPUs (AMD EPYC).", "Together these used 33 vCPU-minutes."]}}